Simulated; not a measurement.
{"formula": "KCuThSe3", "space_group": "Cmcm", "property": "orbital make-up of the electronic states", "method": {"name": "r²SCAN+rVV10, with Löwdin's projections of the states", "program": "our DFT code", "known_error": "In our tests on 61 crystals, our DFT code and VASP agreed within 0.05 eV on a centre and 1 point on a share nine times in ten, but another choice of orbitals often changes a share by 10 to 60% of itself, and typically moves a centre by 0.1 eV, or by 0.3 for an early metal's d and 0.7 for a metal's p."}, "notes": ["Our DFT code projects the states on free atoms' orbitals, made orthogonal by Löwdin's method, and our own script averages over energy, so counts and shares are approximate.", "A shell's centre is the mean energy of the middle 80% of its filled states, over all its element's atoms, and its marks are the means around their 10% and 90% points. Its count includes its share of the bonds, so a formally empty shell has one too.", "Energies are from the valence-band top, and states are counted down to −12 eV, or −17 for K 3p, Th 6d and Se 4p. A shell may have gaps between its marks, so its centre is a mean and needn't be a level. Weight in a distant band can pull a mark far out, and the centre too.", "The shares of the highest filled and the lowest empty state are means over any states that are degenerate with them. Those within 0.3 eV can differ, since a flatter band nearby can outweigh that state.", "In reality the 5f states of Th are much changed by spin–orbit coupling and by correlation, which are left out, so their figures are only a rough guide.", "The rest of the states lies in shells that aren't named, such as most elements' outer s, or in no orbital, as between the atoms. Most metals' empty p shells aren't projected on, so their neighbours' counts and shares take in part of that weight.", "The d shell of Th is wide enough to take in part of the neighbours' states, so its weight in the filled states can be too high.", "The f shell of Th is empty in the free atom, so its count is mixed in from other states, and its weight in the filled states depends much on the projection.", "r²SCAN puts the empty f levels of Th too low, so their share of the lowest empty states can be too high.", "These states are calculated without spin–orbit coupling, which would split Se 4p, Th 5f and Th 6d.", "The remaining notes are on the crystal's structure and ground state.", "r²SCAN+rVV10 puts Cu's and Ag's filled d levels too high, so such a compound's gap is typically 0.6 to 1.1 eV too narrow, and can close."], "values": {"filled_shells": {"K 3p": {"electrons_per_atom": 6.0, "centre_eV": -13.52, "lower_mark_eV": -13.6, "upper_mark_eV": -13.3}, "Cu 3d": {"electrons_per_atom": 9.7, "centre_eV": -1.59, "lower_mark_eV": -2.9, "upper_mark_eV": -0.4}, "Th 6d": {"electrons_per_atom": 2.4, "centre_eV": null, "lower_mark_eV": null, "upper_mark_eV": -1.0}, "Th 5f": {"electrons_per_atom": 0.7, "centre_eV": -1.34, "lower_mark_eV": -3.4, "upper_mark_eV": -0.3}, "Se 4p": {"electrons_per_atom": 4.7, "centre_eV": -2.28, "lower_mark_eV": -3.8, "upper_mark_eV": -0.6}}, "shares_within_0.3_eV_of_the_valence_band_top_percent": {"Se 4p": 47, "Cu 3d": 43, "Th 5f": 6, "Th 6d": 2, "the rest": 2}, "shares_within_0.3_eV_of_the_conduction_band_bottom_percent": {"Th 6d": 68, "Se 4p": 11, "Th 5f": 6, "Cu 3d": 2, "the rest": 13}, "shares_of_the_highest_filled_state_percent": {"Se 4p": 47, "Cu 3d": 42, "Th 5f": 10, "the rest": 1}, "shares_of_the_lowest_empty_state_percent": {"Th 6d": 71, "Se 4p": 10, "Cu 3d": 2, "the rest": 16}}, "structure": {"cell": {"a": 4.188, "b": 14.241, "c": 10.898}, "sites": [["K", "4c", 0, 0.254, 0.25], ["Cu", "4c", 0, 0.5315, 0.25], ["Th", "4a", 0, 0, 0], ["Se", "4c", 0, 0.9313, 0.25], ["Se", "8f", 0, 0.3684, 0.5682]], "relaxed_in": "r²SCAN+rVV10", "starting_structure": "a calculated one from the Open Quantum Materials Database"}, "ground_state": {"method": "r²SCAN+rVV10", "program": "our DFT code", "energy_above_hull_meV_per_atom": 0, "magnetic_order": "none"}, "notes_on_the_results": {"notes": ["Part of Th 6d lies far down, among the s bands, which pull its lower mark down to −11.5 eV, and can pull its centre too, which comes out at −3.52 eV, so neither is given as a value.", "The highest energy at which K 3p holds most of the states is −13.43 eV, and the next band begins 0.30 eV above that."]}, "run_times": {"this_property": ["Our DFT code, r²SCAN+rVV10 single point with density of states (12 atoms, 108 k-points, 980-point k-mesh for the density of states): 26 s on 16 vCPUs (AMD EPYC)."]}}